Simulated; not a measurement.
{"step": "Zn(C2H5)2* + NiCl2* → Zn(C2H5)2Cl* + NiCl*", "face": "Ni(111)", "about": "Part of a network of reactions for the thermal atomic layer deposition of Ni on itself. The slab was cut from the crystal at rev-vdW-DF2's lattice (a = 3.497 Å), and is 6.1 Å thick, with its lowest 50% of atoms held. It's a magnet in rev-vdW-DF2, with up to 0.7 μB on an atom, and the learned potentials that proposed its structures take no spin. In rev-vdW-DF2's tests of this slab with Cl, CO and an adatom, a finer k-mesh than the energies' moved an energy of adsorption by up to 0.01 eV (0.8%), a wider cell (where the site was the same) by 0.007 eV (0.4%), and more held layers by 0.01 eV (0.6%), where the percentages are of those energies' mean size. r²SCAN+rVV10 makes the clean slab a stronger magnet than rev-vdW-DF2 does (0.81 μB an atom against 0.65), and can stand apart on it: counted from CH₄ and H₂, it puts a C atom 0.48 eV higher, against at most 0.13 on the pure metals without spin.", "method": "Plane-wave PAW DFT in our DFT code. rev-vdW-DF2 made the structures and vibrations, from starts that learned potentials proposed, and r²SCAN+rVV10, optB88-vdW and RPBE are single points on those structures. optB88-vdW is close kin to rev-vdW-DF2, so their agreement shows little, and RPBE has no dispersion, so it binds large fragments too weakly. A star marks what is adsorbed. Each fragment is alone in its cell on a clean face, where a film that grows is crowded and rough. Energies are electronic, with no zero-point energy unless they say so. The slab is Ni64, with its lowest 32 atoms held, in a cell of 0.85 nm² by 22.5 Å, with a dipole correction. Its k-mesh is 2×2 shifted for structures and 3×3 shifted for energies, which are extrapolated from a Gaussian smearing of 0.2 eV. Each energy had a search for lower electronic states. rev-vdW-DF2's also tested for a magnet, and the other methods have spin only where it found one. Reactants and products are each at their lowest found, and apart, from runs that aren't among those timed here. For a metal complex that any cycle doses, a whole silane, H2, O2, O3 and N2O, that is only among the forms in which it lands from the gas.", "search": "The learned potential PET-MAD began 36 scans and 80 guesses with the bonds half made, and refined the lowest.", "known_errors": ["Against 9 binding energies of H, O and small molecules on Ru, Rh and Ir, derived from measurements, the mean absolute error was 0.33 eV (29% of the mean size) in rev-vdW-DF2, 0.49 (43%) in r²SCAN+rVV10, 0.33 (29%) in optB88-vdW and 0.29 (25%) in RPBE. In rev-vdW-DF2, all of them were too strong. RPBE's error is mostly that of NH₃ and two alkanes, which it binds too weakly or not at all. In rev-vdW-DF2, 7 differences between them of over 0.2 eV (0.61 on average) were 25% off, and 100% had the right sign. So rev-vdW-DF2 missed our pass mark (0.2 eV and 25%, with differences under 50% off and 85% right in sign). Trends between faces are barely tested. No measured case had a halogen, a precursor or a large ligand, or was on Mo or a compound.", "In all 26 whole reactions that were checked against tabulated enthalpies (of metal halides, carbonyls and RuO₄), all four methods put the way from the gaseous precursor to the film too far uphill, by a mean 1.6 to 1.9 eV a molecule (47% to 57% of the mean size). Their spread doesn't show this error, and how it's shared among the steps is unknown.", "A random 162 steps were searched again on PET-MAD alone, about three times as hard and from another seed. In rev-vdW-DF2 its top was over 0.1 eV lower (about 14% of a typical barrier) in 24, and that much higher in 11. Only 10 of the lower ones were converged saddles that lead to the products, and those were at most 0.5 eV lower.", "As a test of the program alone, VASP made r²SCAN+rVV10 single points on the same structures for 1099 steps of smaller fragments without spin. Its barriers differed from our DFT code's by a mean 0.004 eV (0.6% of their mean size), and by at most 0.03."], "outcome": "Its barrier is unknown, which doesn't show that the step is slow. The search with the potential found no path from these reactants to these products.", "notes": ["Zn(C2H5)2Cl* has no energy, as it relaxed to Zn(C2H5)* + C2H5* + Cl*."], "run_times": ["a search for a fragment's poses with the learned potential PET-MAD (79 atoms): 1,932 s on 16 vCPUs (AMD EPYC).", "a search for a step's saddles with the learned potential PET-MAD (82 atoms): 1,830 s on 16 vCPUs (AMD EPYC)."]}